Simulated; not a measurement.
{"formula": "SrBiVO5", "space_group": "P-1", "property": "refractive index and optical absorption", "method": {"name": "r²SCAN by independent particles, moved to HSE06's gap, without excitons, local fields, phonons or spin–orbit coupling", "program": "dft", "known_error": "In our tests on 54 crystals with direct gaps over 1.2 eV, it missed the refractive index measured below the gap by 3% on average, while Abbe numbers were about a quarter too high, and absorption near the edge was often only half the measured."}, "notes": ["If p, d or f levels of Bi form a band edge, spin–orbit coupling mixes them, which can brighten a weak or forbidden transition, though not one that parity forbids, and can shrink the spread between polarisations.", "The onsets share the error of HSE06's gap. In our tests on 35 oxides of early transition metals to which it gave over 4 eV, HSE06's gap was always wider than the measured one, mostly an edge of absorption, by 1.0 eV on average.", "Coordinates of k are in the reciprocal axes of the conventional cell."], "caution": "Some of these results are doubtful; see the notes after them.", "structure": {"cell": {"a": 5.826, "b": 7.067, "c": 7.164, "alpha": 105.28, "beta": 111.26, "gamma": 99.52}, "sites": [["Sr", "2i", 0.1853, 0.1131, 0.326], ["Bi", "2i", 0.4112, 0.7475, 0.9697], ["V", "2i", 0.1801, 0.6568, 0.3711], ["O", "2i", 0.0464, 0.4059, 0.2026], ["O", "2i", 0.0482, 0.2255, 0.6301], ["O", "2i", 0.2596, 0.9976, 0.9698], ["O", "2i", 0.3714, 0.6718, 0.6255], ["O", "2i", 0.3863, 0.8029, 0.3047]], "relaxed_in": "r²SCAN", "starting_structure": "a calculated one from the Open Quantum Materials Database"}, "values": {"refractive_index_at_long_wavelengths": 2.04, "electronic_permittivity": 4.18, "refractive_index_at_589_nm": 2.11, "refractive_index_at_589_nm_by_polarisation": {"at 27° from a": 2.07, "at 33° from c": 2.1, "at 36° from b": 2.15}, "birefringence_at_long_wavelengths": 0.067, "birefringence_at_589_nm": 0.081, "abbe_number": 23, "onset_of_direct_absorption_at_1_per_μm_eV": 4.21, "onset_above_band_gap_eV": 0.18, "onset_of_direct_absorption_at_10_per_μm_eV": 4.46, "direct_absorption_at_589_nm_per_μm": 0, "efficiency_of_an_ideal_solar_cell_0.5_μm_thick_by_direct_absorption_percent": 0.0}, "ground_state": {"method": "r²SCAN", "program": "dft", "energy_above_hull_meV_per_atom": 0, "magnetic_order": "none"}, "notes_on_the_results": {"notes": ["Every transition is moved up by 0.88 eV, which makes the least direct gap 4.19 eV, as in HSE06. The band gap in HSE06 is 4.03 eV, and without phonons nothing is absorbed between the two.", "The transition across r²SCAN's least direct gap, at the zone-boundary point k = (0.5, 0, −0.5), is forbidden or nearly so: its Kane energy 2|p|²/m is under 0.01 eV. The first transition at that point whose mean Kane energy is 1 eV or more lies 1.46 eV higher.", "Some polarisation reaches 1 per μm at 4.20 eV, and at 4.31 eV all of them do, a spread of 0.11 eV. The first polarisation lies at 18° from c and the last at 29° from b, 87° apart.", "Up to 11 eV, the mean ε₂, smoothed by 0.1 eV, has peaks of 5.0 at 5.7 eV and 6.8 at 7.5 eV.", "Spin–orbit coupling, which is left out, narrows the least direct gap by 0.13 eV, and may move the onsets by as much.", "The remaining notes are on the crystal's structure and ground state.", "Without spin–orbit coupling, a wide gap in r²SCAN of an oxide of Bi is typically within about 10% of the measured edge of absorption."]}, "run_times": {"this_property": ["HSE06 single point with band energies (16 atoms, 36 k-points, bands at 8 k-points): 27 s on 16 vCPUs (AMD EPYC).", "r²SCAN single point with independent-particle optics (16 atoms, 80 k-points, 141 bands, k·p interpolation between the k-points): 35 s on 16 vCPUs (AMD EPYC).", "r²SCAN single point with independent-particle optics (16 atoms, 80 k-points, 1 k-point for the optics, 47 empty bands): 13 s on 16 vCPUs (AMD EPYC).", "Together these used 20 vCPU-minutes."]}}